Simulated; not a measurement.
{"material": "amorphous Y₀.₆Al₀.₄O₁.₀₉N₀.₂₇ on GaN", "family": "amorphous insulators on GaN and silicon carbide", "design": {"channel": "GaN", "host": "Y", "guest": "Al", "share": 0.4, "nitrogen": 0.2}, "what": "one periodic stack of amorphous Y₀.₆Al₀.₄O₁.₀₉N₀.₂₇ and GaN(0001), with two interfaces", "formula": "Al20Ga120Y30H18N136O60", "method": "Quenched from the melt with the learned potential PET-MAD, and partly relaxed in r²SCAN with the channel's inner planes held. The barriers use this stack's line-up, HSE06 edges for the channel, and dielectric-dependent PBE0 edges for the vibrating glass. The channel is two mirrored halves, whose backs are capped with hydrogen and face each other across a gap.", "check_against_measurements": {"summary": "Barriers for holes were compared with 18 photoemission values from three groups, mostly of simple oxides on GaN. A change of insulator within one group's values was 0.63 eV off, against 1.03 eV for predicting no change, but among the metal oxides alone it was hardly better than predicting no change. Barriers for electrons failed the same check (1.6 eV off, no better than no change), and oxynitrides, the interface's own dipole and the other properties are unchecked.", "properties": {"barrier for holes": {"bar": "missed, with an error in a change of 0.63 eV, where 0.5 was allowed and predicting no change gives 1.03", "least_change_taken_as_resolved": "0.65 eV"}}, "failed": {"barrier for electrons": "an error in a change of 1.63 eV, against a bar of 0.50 and 1.60 for predicting no change"}}, "known_limit": "Against 12 measured cases on GaN and SiC, ten of this method's conduction edges were within about 0.8 eV, as often high as low. MgO's was about 3 eV too low, and that of an oxide of Al and Ti 1.5 eV too high. So a change in the barrier for electrons between insulators was no better than predicting none.", "caveats": ["By our own rule, a cell is partly crystallised if its cations' strongest Bragg peak is over half a perfect crystal's. Glassy ones have 0.15 to 0.4 of it, and some lie between.", "The hybrid's gaps of these glasses can miss those of real films by about 2 eV either way. Silica's is 9.9 eV against a measured 8.9 (Afanas'ev and Stesmans, 2000), and MgO's barriers on GaN are 2.3 eV for holes and 0.1 for electrons, against a measured 1.2 and 2.8 (Supardan and colleagues, 2019)."], "quench_ps": 13.8, "partly_crystallised": false, "strongest_bragg_peak_of_the_cations": 0.216, "barriers_ev": {"electrons": 0.986, "holes": 0.579}, "r2scan_gap_at_one_k_point_ev": 1.051, "largest_force_left_ev_angstrom": 0.259, "structure_from_learned_potential": {"lattice_angstrom": [[9.567, 5.524, 0.0], [-9.567, 5.524, 0.0], [0.0, 0.0, 47.138]], "sites_fractional": [["Ga", 0.9876, 0.4806, 0.5976], ["Ga", 0.1606, 0.8226, 0.5954], ["Ga", 0.0084, 0.0023, 0.5973], ["Ga", 0.1748, 0.3342, 0.5951], ["Ga", 0.3286, 0.664, 0.5952], ["Ga", 0.3552, 0.1719, 0.5966], ["Ga", 0.4999, 0.5009, 0.5952], ["Ga", 0.6686, 0.831, 0.5954], ["Ga", 0.5051, 0.0036, 0.5872], ["Ga", 0.6497, 0.3265, 0.5942], ["Ga", 0.8412, 0.6696, 0.6002], ["Ga", 0.8362, 0.1572, 0.5973], ["N", 0.1581, 0.6554, 0.5821], ["N", 0.3311, 0.9936, 0.5823], ["N", 0.1796, 0.1668, 0.5832], ["N", 0.3369, 0.5041, 0.5813], ["N", 0.5007, 0.8326, 0.5817], ["N", 0.4977, 0.34, 0.5787], ["N", 0.6712, 0.6656, 0.5835], ["N", 0.837, 0.9945, 0.5819], ["N", 0.6734, 0.1694, 0.5811], ["N", 0.8257, 0.4957, 0.5831], ["N", 0.0019, 0.8337, 0.5823], ["N", 0.0007, 0.3235, 0.582], ["Ga", 0.1647, 0.6644, 0.5406], ["Ga", 0.3304, 0.9992, 0.5395], ["Ga", 0.1682, 0.1665, 0.5412], ["Ga", 0.3339, 0.5, 0.54], ["Ga", 0.5002, 0.8311, 0.5393], ["Ga", 0.4996, 0.3345, 0.5387], ["Ga", 0.6683, 0.6658, 0.5412], ["Ga", 0.8345, 0.9997, 0.5406], ["Ga", 0.6706, 0.1697, 0.5391], ["Ga", 0.8329, 0.5008, 0.5414], ["Ga", 0.999, 0.8331, 0.5409], ["Ga", 0.0002, 0.3326, 0.5407], ["N", 0.0, 0.5, 0.5265], ["N", 0.1667, 0.8333, 0.5265], ["N", 0.0, 0.0, 0.5265], ["N", 0.1667, 0.3333, 0.5265], ["N", 0.3333, 0.6667, 0.5265], ["N", 0.3333, 0.1667, 0.5265], ["N", 0.5, 0.5, 0.5265], ["N", 0.6667, 0.8333, 0.5265], ["N", 0.5, 0.0, 0.5265], ["N", 0.6667, 0.3333, 0.5265], ["N", 0.8333, 0.6667, 0.5265], ["N", 0.8333, 0.1667, 0.5265], ["Ga", 0.0, 0.5, 0.485], ["Ga", 0.1667, 0.8333, 0.485], ["Ga", 0.0, 0.0, 0.485], ["Ga", 0.1667, 0.3333, 0.485], ["Ga", 0.3333, 0.6667, 0.485], ["Ga", 0.3333, 0.1667, 0.485], ["Ga", 0.5, 0.5, 0.485], ["Ga", 0.6667, 0.8333, 0.485], ["Ga", 0.5, 0.0, 0.485], ["Ga", 0.6667, 0.3333, 0.485], ["Ga", 0.8333, 0.6667, 0.485], ["Ga", 0.8333, 0.1667, 0.485], ["N", 0.1667, 0.6667, 0.4714], ["N", 0.3333, 1.0, 0.4714], ["N", 0.1667, 0.1667, 0.4714], ["N", 0.3333, 0.5, 0.4714], ["N", 0.5, 0.8333, 0.4714], ["N", 0.5, 0.3333, 0.4714], ["N", 0.6667, 0.6667, 0.4714], ["N", 0.8333, 1.0, 0.4714], ["N", 0.6667, 0.1667, 0.4714], ["N", 0.8333, 0.5, 0.4714], ["N", 0.0, 0.8333, 0.4714], ["N", 1.0, 0.3333, 0.4714], ["Ga", 0.1667, 0.6667, 0.4299], ["Ga", 0.3333, 1.0, 0.4299], ["Ga", 0.1667, 0.1667, 0.4299], ["Ga", 0.3333, 0.5, 0.4299], ["Ga", 0.5, 0.8333, 0.4299], ["Ga", 0.5, 0.3333, 0.4299], ["Ga", 0.6667, 0.6667, 0.4299], ["Ga", 0.8333, 1.0, 0.4299], ["Ga", 0.6667, 0.1667, 0.4299], ["Ga", 0.8333, 0.5, 0.4299], ["Ga", 0.0, 0.8333, 0.4299], ["Ga", 1.0, 0.3333, 0.4299], ["N", 0.0, 0.5, 0.4164], ["N", 0.1667, 0.8333, 0.4164], ["N", 0.0, 0.0, 0.4164], ["N", 0.1667, 0.3333, 0.4164], ["N", 0.3333, 0.6667, 0.4164], ["N", 0.3333, 0.1667, 0.4164], ["N", 0.5, 0.5, 0.4164], ["N", 0.6667, 0.8333, 0.4164], ["N", 0.5, 0.0, 0.4164], ["N", 0.6667, 0.3333, 0.4164], ["N", 0.8333, 0.6667, 0.4164], ["N", 0.8333, 0.1667, 0.4164], ["Ga", 0.0, 0.5, 0.3748], ["Ga", 0.1667, 0.8333, 0.3748], ["Ga", 0.0, 0.0, 0.3748], ["Ga", 0.1667, 0.3333, 0.3748], ["Ga", 0.3333, 0.6667, 0.3748], ["Ga", 0.3333, 0.1667, 0.3748], ["Ga", 0.5, 0.5, 0.3748], ["Ga", 0.6667, 0.8333, 0.3748], ["Ga", 0.5, 0.0, 0.3748], ["Ga", 0.6667, 0.3333, 0.3748], ["Ga", 0.8333, 0.6667, 0.3748], ["Ga", 0.8333, 0.1667, 0.3748], ["N", 0.1667, 0.6667, 0.3613], ["N", 0.3333, 1.0, 0.3613], ["N", 0.1667, 0.1667, 0.3613], ["N", 0.3333, 0.5, 0.3613], ["N", 0.5, 0.8333, 0.3613], ["N", 0.5, 0.3333, 0.3613], ["N", 0.6667, 0.6667, 0.3613], ["N", 0.8333, 1.0, 0.3613], ["N", 0.6667, 0.1667, 0.3613], ["N", 0.8333, 0.5, 0.3613], ["N", 0.0, 0.8333, 0.3613], ["N", 1.0, 0.3333, 0.3613], ["H", 0.3333, 1.0, 0.3396], ["H", 0.1667, 0.1667, 0.3396], ["H", 0.3333, 0.5, 0.3396], ["H", 0.5, 0.8333, 0.3396], ["H", 0.6667, 0.6667, 0.3396], ["H", 0.6667, 0.1667, 0.3396], ["H", 0.8333, 0.5, 0.3396], ["H", 0.0, 0.8333, 0.3396], ["H", 1.0, 0.3333, 0.3396], ["Ga", 0.9814, 0.4944, 0.9943], ["Ga", 0.1532, 0.821, 0.0001], ["Ga", 0.0005, 0.0008, 0.0004], ["Ga", 0.1695, 0.3407, 0.9998], ["Ga", 0.3229, 0.6675, 0.9996], ["Ga", 0.3278, 0.1685, 0.003], ["Ga", 0.4981, 0.5049, 0.9997], ["Ga", 0.6615, 0.8316, 0.9972], ["Ga", 0.5003, 0.9985, 0.9984], ["Ga", 0.656, 0.3353, 0.9983], ["Ga", 0.8265, 0.6667, 0.9999], ["Ga", 0.835, 0.1669, 0.0074], ["N", 0.1509, 0.6561, 0.0135], ["N", 0.3291, 0.9955, 0.0116], ["N", 0.1606, 0.1692, 0.0143], ["N", 0.3311, 0.5046, 0.0146], ["N", 0.4981, 0.8343, 0.0127], ["N", 0.4949, 0.3341, 0.015], ["N", 0.6643, 0.6717, 0.0136], ["N", 0.8297, 0.9968, 0.0132], ["N", 0.6654, 0.1684, 0.012], ["N", 0.8237, 0.4982, 0.0132], ["N", 0.9944, 0.8326, 0.0138], ["N", 0.9988, 0.3377, 0.0123], ["Ga", 0.1644, 0.6644, 0.0545], ["Ga", 0.3326, 0.9985, 0.0545], ["Ga", 0.1658, 0.1675, 0.0555], ["Ga", 0.334, 0.501, 0.0551], ["Ga", 0.4999, 0.8328, 0.0544], ["Ga", 0.5004, 0.3347, 0.0555], ["Ga", 0.6663, 0.6671, 0.0548], ["Ga", 0.8324, 0.997, 0.0556], ["Ga", 0.6644, 0.1673, 0.0553], ["Ga", 0.8331, 0.5, 0.0543], ["Ga", 0.9992, 0.8325, 0.0551], ["Ga", 0.0027, 0.3374, 0.0551], ["N", 0.0, 0.5, 0.0687], ["N", 0.1667, 0.8333, 0.0687], ["N", 0.0, 0.0, 0.0687], ["N", 0.1667, 0.3333, 0.0687], ["N", 0.3333, 0.6667, 0.0687], ["N", 0.3333, 0.1667, 0.0687], ["N", 0.5, 0.5, 0.0687], ["N", 0.6667, 0.8333, 0.0687], ["N", 0.5, 0.0, 0.0687], ["N", 0.6667, 0.3333, 0.0687], ["N", 0.8333, 0.6667, 0.0687], ["N", 0.8333, 0.1667, 0.0687], ["Ga", 0.0, 0.5, 0.1102], ["Ga", 0.1667, 0.8333, 0.1102], ["Ga", 0.0, 0.0, 0.1102], ["Ga", 0.1667, 0.3333, 0.1102], ["Ga", 0.3333, 0.6667, 0.1102], ["Ga", 0.3333, 0.1667, 0.1102], ["Ga", 0.5, 0.5, 0.1102], ["Ga", 0.6667, 0.8333, 0.1102], ["Ga", 0.5, 0.0, 0.1102], ["Ga", 0.6667, 0.3333, 0.1102], ["Ga", 0.8333, 0.6667, 0.1102], ["Ga", 0.8333, 0.1667, 0.1102], ["N", 0.1667, 0.6667, 0.1238], ["N", 0.3333, 1.0, 0.1238], ["N", 0.1667, 0.1667, 0.1238], ["N", 0.3333, 0.5, 0.1238], ["N", 0.5, 0.8333, 0.1238], ["N", 0.5, 0.3333, 0.1238], ["N", 0.6667, 0.6667, 0.1238], ["N", 0.8333, 1.0, 0.1238], ["N", 0.6667, 0.1667, 0.1238], ["N", 0.8333, 0.5, 0.1238], ["N", 0.0, 0.8333, 0.1238], ["N", 1.0, 0.3333, 0.1238], ["Ga", 0.1667, 0.6667, 0.1653], ["Ga", 0.3333, 1.0, 0.1653], ["Ga", 0.1667, 0.1667, 0.1653], ["Ga", 0.3333, 0.5, 0.1653], ["Ga", 0.5, 0.8333, 0.1653], ["Ga", 0.5, 0.3333, 0.1653], ["Ga", 0.6667, 0.6667, 0.1653], ["Ga", 0.8333, 1.0, 0.1653], ["Ga", 0.6667, 0.1667, 0.1653], ["Ga", 0.8333, 0.5, 0.1653], ["Ga", 0.0, 0.8333, 0.1653], ["Ga", 1.0, 0.3333, 0.1653], ["N", 0.0, 0.5, 0.1789], ["N", 0.1667, 0.8333, 0.1789], ["N", 0.0, 0.0, 0.1789], ["N", 0.1667, 0.3333, 0.1789], ["N", 0.3333, 0.6667, 0.1789], ["N", 0.3333, 0.1667, 0.1789], ["N", 0.5, 0.5, 0.1789], ["N", 0.6667, 0.8333, 0.1789], ["N", 0.5, 0.0, 0.1789], ["N", 0.6667, 0.3333, 0.1789], ["N", 0.8333, 0.6667, 0.1789], ["N", 0.8333, 0.1667, 0.1789], ["Ga", 0.0, 0.5, 0.2204], ["Ga", 0.1667, 0.8333, 0.2204], ["Ga", 0.0, 0.0, 0.2204], ["Ga", 0.1667, 0.3333, 0.2204], ["Ga", 0.3333, 0.6667, 0.2204], ["Ga", 0.3333, 0.1667, 0.2204], ["Ga", 0.5, 0.5, 0.2204], ["Ga", 0.6667, 0.8333, 0.2204], ["Ga", 0.5, 0.0, 0.2204], ["Ga", 0.6667, 0.3333, 0.2204], ["Ga", 0.8333, 0.6667, 0.2204], ["Ga", 0.8333, 0.1667, 0.2204], ["N", 0.1667, 0.6667, 0.234], ["N", 0.3333, 1.0, 0.234], ["N", 0.1667, 0.1667, 0.234], ["N", 0.3333, 0.5, 0.234], ["N", 0.5, 0.8333, 0.234], ["N", 0.5, 0.3333, 0.234], ["N", 0.6667, 0.6667, 0.234], ["N", 0.8333, 1.0, 0.234], ["N", 0.6667, 0.1667, 0.234], ["N", 0.8333, 0.5, 0.234], ["N", 0.0, 0.8333, 0.234], ["N", 1.0, 0.3333, 0.234], ["H", 0.3333, 1.0, 0.2556], ["H", 0.1667, 0.1667, 0.2556], ["H", 0.3333, 0.5, 0.2556], ["H", 0.5, 0.8333, 0.2556], ["H", 0.6667, 0.6667, 0.2556], ["H", 0.6667, 0.1667, 0.2556], ["H", 0.8333, 0.5, 0.2556], ["H", 0.0, 0.8333, 0.2556], ["H", 1.0, 0.3333, 0.2556], ["Al", 0.3446, 0.522, 0.9498], ["Al", 0.902, 0.5757, 0.8225], ["O", 0.8286, 0.5037, 0.7295], ["O", 0.1394, 0.6906, 0.7387], ["O", 0.2292, 0.046, 0.909], ["N", 0.2654, 0.9323, 0.6893], ["N", 0.5696, 0.9336, 0.8842], ["O", 0.8055, 0.3889, 0.8133], ["O", 0.9201, 0.2033, 0.8657], ["O", 0.1651, 0.3912, 0.8068], ["Y", 0.0799, 0.9067, 0.8761], ["Y", 0.1199, 0.1787, 0.9328], ["O", 0.6843, 0.085, 0.8331], ["Y", 0.1759, 0.5371, 0.8482], ["O", 0.8238, 0.6304, 0.7947], ["O", 0.9534, 0.8238, 0.7111], ["Y", 0.495, 0.8187, 0.9313], ["O", 0.6742, 0.6916, 0.8783], ["O", 0.6644, 0.4259, 0.6692], ["O", 0.3871, 0.5928, 0.9139], ["Y", 0.3728, 0.8731, 0.6555], ["Al", 0.0178, 0.1204, 0.8678], ["O", 0.3863, 0.3031, 0.9154], ["N", 0.7861, 0.8346, 0.7617], ["O", 0.5887, 0.0079, 0.6729], ["O", 0.5406, 0.1718, 0.7131], ["O", 0.8157, 0.2412, 0.6961], ["Y", 0.9041, 0.8576, 0.8076], ["O", 0.0668, 0.489, 0.8887], ["O", 0.3234, 0.1751, 0.9637], ["N", 0.9283, 0.4731, 0.9544], ["Al", 0.6503, 0.0973, 0.7068], ["O", 0.3813, 0.2576, 0.6846], ["O", 0.2119, 0.2214, 0.8692], ["O", 0.1405, 0.8025, 0.9609], ["N", 0.8141, 0.1272, 0.6369], ["O", 0.0321, 0.0327, 0.636], ["Al", 0.3415, 0.1797, 0.885], ["O", 0.4951, 0.4858, 0.636], ["N", 0.7401, 0.2551, 0.8922], ["Y", 0.6844, 0.6634, 0.6618], ["Y", 0.0257, 0.2132, 0.6584], ["O", 0.7948, 0.5187, 0.857], ["O", 0.6457, 0.814, 0.6347], ["O", 0.3422, 0.7254, 0.6931], ["O", 0.9748, 0.0103, 0.898], ["Y", 0.5993, 0.625, 0.7805], ["O", 0.1028, 0.9094, 0.7821], ["O", 0.1918, 0.3627, 0.9605], ["Al", 0.7129, 0.1033, 0.8698], ["O", 0.0565, 0.6386, 0.6841], ["O", 0.7463, 0.8873, 0.6867], ["N", 0.6311, 0.3317, 0.9579], ["Y", 0.5277, 0.7526, 0.7181], ["N", 0.508, 0.2163, 0.6277], ["Y", 0.4524, 0.0293, 0.7564], ["Y", 0.3297, 0.5294, 0.6638], ["O", 0.5022, 0.3007, 0.8674], ["Y", 0.5874, 0.3408, 0.7953], ["Al", 0.7656, 0.2185, 0.8082], ["Al", 0.679, 0.3664, 0.8788], ["O", 0.7015, 0.4906, 0.9079], ["O", 0.0897, 0.6155, 0.8124], ["Al", 0.7955, 0.6336, 0.8831], ["O", 0.1462, 0.3922, 0.6918], ["O", 0.079, 0.4126, 0.7524], ["N", 0.6129, 0.9797, 0.7367], ["Al", 0.3611, 0.1068, 0.7027], ["Y", 0.6114, 0.4209, 0.7147], ["N", 0.4886, 0.4991, 0.9604], ["Y", 0.6854, 0.9589, 0.7805], ["Y", 0.9835, 0.4466, 0.7137], ["O", 0.3702, 0.5307, 0.8537], ["O", 0.6774, 0.8513, 0.9573], ["Y", 0.1299, 0.6273, 0.9326], ["N", 0.3152, 0.6653, 0.9602], ["N", 0.9353, 0.2171, 0.9273], ["Y", 0.8515, 0.847, 0.9346], ["Al", 0.9985, 0.6267, 0.6485], ["O", 0.3051, 0.8333, 0.9101], ["Y", 0.5472, 0.7641, 0.8522], ["Al", 0.9359, 0.3139, 0.8961], ["Y", 0.0565, 0.905, 0.6683], ["O", 0.341, 0.6843, 0.634], ["O", 0.1594, 0.8026, 0.6352], ["Al", 0.4952, 0.3385, 0.6535], ["O", 0.8144, 0.664, 0.9602], ["N", 0.9451, 0.4504, 0.6366], ["Al", 0.0509, 0.2799, 0.7777], ["O", 0.5176, 0.0084, 0.9576], ["O", 0.5158, 0.4686, 0.8148], ["Y", 0.7388, 0.207, 0.9408], ["O", 0.3515, 0.851, 0.7845], ["O", 0.5587, 0.4315, 0.7583], ["N", 0.5162, 0.5645, 0.6964], ["O", 0.074, 0.1079, 0.6939], ["Y", 0.8974, 0.9744, 0.7244], ["O", 0.3294, 0.7658, 0.8493], ["O", 0.3135, 0.9991, 0.861], ["O", 0.4371, 0.6568, 0.7603], ["Y", 0.2278, 0.6168, 0.7732], ["Al", 0.778, 0.5014, 0.9454], ["Y", 0.2225, 0.2845, 0.7193], ["Al", 0.4682, 0.3334, 0.9498], ["Y", 0.9389, 0.7086, 0.749], ["O", 0.6159, 0.1572, 0.7846], ["Al", 0.7105, 0.9639, 0.6563], ["O", 0.3374, 0.1717, 0.797], ["O", 0.6669, 0.8045, 0.8143], ["Y", 0.2256, 0.8618, 0.818], ["Y", 0.3084, 0.327, 0.8257], ["Y", 0.4766, 0.4943, 0.8907], ["Y", 0.3078, 0.984, 0.9442], ["Al", 0.3873, 0.8986, 0.8767], ["O", 0.006, 0.0098, 0.8408], ["O", 0.939, 0.7421, 0.9034], ["N", 0.0988, 0.1659, 0.7586], ["O", 0.0006, 0.7608, 0.8382], ["Al", 0.2026, 0.7575, 0.7045], ["O", 0.1987, 0.3561, 0.6338], ["O", 0.3048, 0.1124, 0.7383], ["N", 0.8813, 0.6991, 0.6407], ["Al", 0.2031, 0.0895, 0.7702], ["O", 0.0071, 0.0016, 0.9612], ["O", 0.8743, 0.1744, 0.7888], ["Y", 0.7429, 0.2784, 0.6529]]}, "structure_after_r2scan": {"lattice_angstrom": [[9.567, 5.524, 0.0], [-9.567, 5.524, 0.0], [0.0, 0.0, 47.138]], "sites_fractional": [["Ga", 0.99, 0.4827, 0.5976], ["Ga", 0.162, 0.8235, 0.5958], ["Ga", 0.0099, 0.0038, 0.5976], ["Ga", 0.1761, 0.3357, 0.5958], ["Ga", 0.3306, 0.6657, 0.5956], ["Ga", 0.3559, 0.1723, 0.5967], ["Ga", 0.5009, 0.5011, 0.5953], ["Ga", 0.6698, 0.8328, 0.5953], ["Ga", 0.5063, 0.0046, 0.5876], ["Ga", 0.6505, 0.3259, 0.5944], ["Ga", 0.8432, 0.6704, 0.6004], ["Ga", 0.838, 0.1587, 0.5974], ["N", 0.1603, 0.6572, 0.5821], ["N", 0.3322, 0.9944, 0.5823], ["N", 0.1808, 0.1687, 0.5834], ["N", 0.3381, 0.5051, 0.5816], ["N", 0.5019, 0.8337, 0.5815], ["N", 0.4989, 0.3403, 0.5787], ["N", 0.672, 0.6665, 0.5836], ["N", 0.8387, 0.9958, 0.582], ["N", 0.6745, 0.1701, 0.5811], ["N", 0.8266, 0.4958, 0.5831], ["N", 0.0037, 0.8351, 0.5824], ["N", 0.0028, 0.3251, 0.5821], ["Ga", 0.165, 0.6646, 0.5408], ["Ga", 0.3304, 0.9991, 0.5397], ["Ga", 0.1685, 0.167, 0.5414], ["Ga", 0.3339, 0.5001, 0.5403], ["Ga", 0.5002, 0.8313, 0.5395], ["Ga", 0.4997, 0.3346, 0.5388], ["Ga", 0.6685, 0.6659, 0.5414], ["Ga", 0.8349, 1.0, 0.5408], ["Ga", 0.6707, 0.1699, 0.5393], ["Ga", 0.8328, 0.5008, 0.5415], ["Ga", 0.9993, 0.8335, 0.5411], ["Ga", 0.0006, 0.3328, 0.5409], ["N", 0.0, 0.5, 0.5265], ["N", 0.1667, 0.8333, 0.5265], ["N", 0.0, 0.0, 0.5265], ["N", 0.1667, 0.3333, 0.5265], ["N", 0.3333, 0.6667, 0.5265], ["N", 0.3333, 0.1667, 0.5265], ["N", 0.5, 0.5, 0.5265], ["N", 0.6667, 0.8333, 0.5265], ["N", 0.5, 0.0, 0.5265], ["N", 0.6667, 0.3333, 0.5265], ["N", 0.8333, 0.6667, 0.5265], ["N", 0.8333, 0.1667, 0.5265], ["Ga", 0.0, 0.5, 0.485], ["Ga", 0.1667, 0.8333, 0.485], ["Ga", 0.0, 0.0, 0.485], ["Ga", 0.1667, 0.3333, 0.485], ["Ga", 0.3333, 0.6667, 0.485], ["Ga", 0.3333, 0.1667, 0.485], ["Ga", 0.5, 0.5, 0.485], ["Ga", 0.6667, 0.8333, 0.485], ["Ga", 0.5, 0.0, 0.485], ["Ga", 0.6667, 0.3333, 0.485], ["Ga", 0.8333, 0.6667, 0.485], ["Ga", 0.8333, 0.1667, 0.485], ["N", 0.1667, 0.6667, 0.4714], ["N", 0.3333, 1.0, 0.4714], ["N", 0.1667, 0.1667, 0.4714], ["N", 0.3333, 0.5, 0.4714], ["N", 0.5, 0.8333, 0.4714], ["N", 0.5, 0.3333, 0.4714], ["N", 0.6667, 0.6667, 0.4714], ["N", 0.8333, 1.0, 0.4714], ["N", 0.6667, 0.1667, 0.4714], ["N", 0.8333, 0.5, 0.4714], ["N", 0.0, 0.8333, 0.4714], ["N", 1.0, 0.3333, 0.4714], ["Ga", 0.1667, 0.6667, 0.4299], ["Ga", 0.3333, 1.0, 0.4299], ["Ga", 0.1667, 0.1667, 0.4299], ["Ga", 0.3333, 0.5, 0.4299], ["Ga", 0.5, 0.8333, 0.4299], ["Ga", 0.5, 0.3333, 0.4299], ["Ga", 0.6667, 0.6667, 0.4299], ["Ga", 0.8333, 1.0, 0.4299], ["Ga", 0.6667, 0.1667, 0.4299], ["Ga", 0.8333, 0.5, 0.4299], ["Ga", 0.0, 0.8333, 0.4299], ["Ga", 1.0, 0.3333, 0.4299], ["N", 0.0, 0.5, 0.4164], ["N", 0.1667, 0.8333, 0.4164], ["N", 0.0, 0.0, 0.4164], ["N", 0.1667, 0.3333, 0.4164], ["N", 0.3333, 0.6667, 0.4164], ["N", 0.3333, 0.1667, 0.4164], ["N", 0.5, 0.5, 0.4164], ["N", 0.6667, 0.8333, 0.4164], ["N", 0.5, 0.0, 0.4164], ["N", 0.6667, 0.3333, 0.4164], ["N", 0.8333, 0.6667, 0.4164], ["N", 0.8333, 0.1667, 0.4164], ["Ga", 0.0, 0.5, 0.3748], ["Ga", 0.1667, 0.8333, 0.3748], ["Ga", 0.0, 0.0, 0.3748], ["Ga", 0.1667, 0.3333, 0.3748], ["Ga", 0.3333, 0.6667, 0.3748], ["Ga", 0.3333, 0.1667, 0.3748], ["Ga", 0.5, 0.5, 0.3748], ["Ga", 0.6667, 0.8333, 0.3748], ["Ga", 0.5, 0.0, 0.3748], ["Ga", 0.6667, 0.3333, 0.3748], ["Ga", 0.8333, 0.6667, 0.3748], ["Ga", 0.8333, 0.1667, 0.3748], ["N", 0.1667, 0.6667, 0.3613], ["N", 0.3333, 1.0, 0.3613], ["N", 0.1667, 0.1667, 0.3613], ["N", 0.3333, 0.5, 0.3613], ["N", 0.5, 0.8333, 0.3613], ["N", 0.5, 0.3333, 0.3613], ["N", 0.6667, 0.6667, 0.3613], ["N", 0.8333, 1.0, 0.3613], ["N", 0.6667, 0.1667, 0.3613], ["N", 0.8333, 0.5, 0.3613], ["N", 0.0, 0.8333, 0.3613], ["N", 1.0, 0.3333, 0.3613], ["H", 0.3333, 1.0, 0.3396], ["H", 0.1667, 0.1667, 0.3396], ["H", 0.3333, 0.5, 0.3396], ["H", 0.5, 0.8333, 0.3396], ["H", 0.6667, 0.6667, 0.3396], ["H", 0.6667, 0.1667, 0.3396], ["H", 0.8333, 0.5, 0.3396], ["H", 0.0, 0.8333, 0.3396], ["H", 1.0, 0.3333, 0.3396], ["Ga", 0.9843, 0.496, 0.994], ["Ga", 0.1558, 0.8221, 0.9997], ["Ga", 0.0018, 0.0013, 0.9998], ["Ga", 0.1717, 0.3411, 0.9994], ["Ga", 0.3247, 0.6678, 0.999], ["Ga", 0.3298, 0.1689, 0.0028], ["Ga", 0.5001, 0.5059, 0.9991], ["Ga", 0.6645, 0.8323, 0.9973], ["Ga", 0.5039, 0.9996, 0.9985], ["Ga", 0.6585, 0.3354, 0.998], ["Ga", 0.8286, 0.6675, 0.9996], ["Ga", 0.8365, 0.1678, 0.0075], ["N", 0.1535, 0.6574, 0.0133], ["N", 0.3316, 0.9962, 0.0117], ["N", 0.1623, 0.1695, 0.014], ["N", 0.3332, 0.5051, 0.0143], ["N", 0.5003, 0.8344, 0.0127], ["N", 0.497, 0.335, 0.0147], ["N", 0.6664, 0.6718, 0.0135], ["N", 0.8319, 0.9979, 0.0132], ["N", 0.6672, 0.1692, 0.0125], ["N", 0.8263, 0.4992, 0.013], ["N", 0.9966, 0.8335, 0.0135], ["N", 0.0011, 0.3385, 0.0121], ["Ga", 0.1645, 0.6646, 0.0542], ["Ga", 0.3328, 0.9985, 0.0543], ["Ga", 0.1658, 0.1675, 0.0552], ["Ga", 0.3342, 0.5012, 0.0548], ["Ga", 0.5, 0.8326, 0.0542], ["Ga", 0.5006, 0.3349, 0.0552], ["Ga", 0.6665, 0.667, 0.0546], ["Ga", 0.8327, 0.997, 0.0554], ["Ga", 0.6646, 0.1675, 0.0553], ["Ga", 0.8332, 0.5002, 0.0541], ["Ga", 0.9994, 0.8325, 0.0548], ["Ga", 0.0033, 0.3378, 0.0549], ["N", 0.0, 0.5, 0.0687], ["N", 0.1667, 0.8333, 0.0687], ["N", 0.0, 0.0, 0.0687], ["N", 0.1667, 0.3333, 0.0687], ["N", 0.3333, 0.6667, 0.0687], ["N", 0.3333, 0.1667, 0.0687], ["N", 0.5, 0.5, 0.0687], ["N", 0.6667, 0.8333, 0.0687], ["N", 0.5, 0.0, 0.0687], ["N", 0.6667, 0.3333, 0.0687], ["N", 0.8333, 0.6667, 0.0687], ["N", 0.8333, 0.1667, 0.0687], ["Ga", 0.0, 0.5, 0.1102], ["Ga", 0.1667, 0.8333, 0.1102], ["Ga", 0.0, 0.0, 0.1102], ["Ga", 0.1667, 0.3333, 0.1102], ["Ga", 0.3333, 0.6667, 0.1102], ["Ga", 0.3333, 0.1667, 0.1102], ["Ga", 0.5, 0.5, 0.1102], ["Ga", 0.6667, 0.8333, 0.1102], ["Ga", 0.5, 0.0, 0.1102], ["Ga", 0.6667, 0.3333, 0.1102], ["Ga", 0.8333, 0.6667, 0.1102], ["Ga", 0.8333, 0.1667, 0.1102], ["N", 0.1667, 0.6667, 0.1238], ["N", 0.3333, 1.0, 0.1238], ["N", 0.1667, 0.1667, 0.1238], ["N", 0.3333, 0.5, 0.1238], ["N", 0.5, 0.8333, 0.1238], ["N", 0.5, 0.3333, 0.1238], ["N", 0.6667, 0.6667, 0.1238], ["N", 0.8333, 1.0, 0.1238], ["N", 0.6667, 0.1667, 0.1238], ["N", 0.8333, 0.5, 0.1238], ["N", 0.0, 0.8333, 0.1238], ["N", 1.0, 0.3333, 0.1238], ["Ga", 0.1667, 0.6667, 0.1653], ["Ga", 0.3333, 1.0, 0.1653], ["Ga", 0.1667, 0.1667, 0.1653], ["Ga", 0.3333, 0.5, 0.1653], ["Ga", 0.5, 0.8333, 0.1653], ["Ga", 0.5, 0.3333, 0.1653], ["Ga", 0.6667, 0.6667, 0.1653], ["Ga", 0.8333, 1.0, 0.1653], ["Ga", 0.6667, 0.1667, 0.1653], ["Ga", 0.8333, 0.5, 0.1653], ["Ga", 0.0, 0.8333, 0.1653], ["Ga", 1.0, 0.3333, 0.1653], ["N", 0.0, 0.5, 0.1789], ["N", 0.1667, 0.8333, 0.1789], ["N", 0.0, 0.0, 0.1789], ["N", 0.1667, 0.3333, 0.1789], ["N", 0.3333, 0.6667, 0.1789], ["N", 0.3333, 0.1667, 0.1789], ["N", 0.5, 0.5, 0.1789], ["N", 0.6667, 0.8333, 0.1789], ["N", 0.5, 0.0, 0.1789], ["N", 0.6667, 0.3333, 0.1789], ["N", 0.8333, 0.6667, 0.1789], ["N", 0.8333, 0.1667, 0.1789], ["Ga", 0.0, 0.5, 0.2204], ["Ga", 0.1667, 0.8333, 0.2204], ["Ga", 0.0, 0.0, 0.2204], ["Ga", 0.1667, 0.3333, 0.2204], ["Ga", 0.3333, 0.6667, 0.2204], ["Ga", 0.3333, 0.1667, 0.2204], ["Ga", 0.5, 0.5, 0.2204], ["Ga", 0.6667, 0.8333, 0.2204], ["Ga", 0.5, 0.0, 0.2204], ["Ga", 0.6667, 0.3333, 0.2204], ["Ga", 0.8333, 0.6667, 0.2204], ["Ga", 0.8333, 0.1667, 0.2204], ["N", 0.1667, 0.6667, 0.234], ["N", 0.3333, 1.0, 0.234], ["N", 0.1667, 0.1667, 0.234], ["N", 0.3333, 0.5, 0.234], ["N", 0.5, 0.8333, 0.234], ["N", 0.5, 0.3333, 0.234], ["N", 0.6667, 0.6667, 0.234], ["N", 0.8333, 1.0, 0.234], ["N", 0.6667, 0.1667, 0.234], ["N", 0.8333, 0.5, 0.234], ["N", 0.0, 0.8333, 0.234], ["N", 1.0, 0.3333, 0.234], ["H", 0.3333, 1.0, 0.2556], ["H", 0.1667, 0.1667, 0.2556], ["H", 0.3333, 0.5, 0.2556], ["H", 0.5, 0.8333, 0.2556], ["H", 0.6667, 0.6667, 0.2556], ["H", 0.6667, 0.1667, 0.2556], ["H", 0.8333, 0.5, 0.2556], ["H", 0.0, 0.8333, 0.2556], ["H", 1.0, 0.3333, 0.2556], ["Al", 0.3462, 0.5219, 0.949], ["Al", 0.9419, 0.5837, 0.8252], ["O", 0.8217, 0.4867, 0.7372], ["O", 0.1388, 0.6855, 0.7383], ["O", 0.2418, 0.0515, 0.9093], ["N", 0.2676, 0.9332, 0.6895], ["N", 0.5853, 0.9428, 0.8868], ["O", 0.8549, 0.3982, 0.8167], ["O", 0.9282, 0.1973, 0.8643], ["O", 0.199, 0.3792, 0.8085], ["Y", 0.0969, 0.9074, 0.8768], ["Y", 0.1235, 0.1784, 0.9322], ["O", 0.6902, 0.0765, 0.8332], ["Y", 0.2127, 0.538, 0.8477], ["O", 0.8601, 0.6265, 0.795], ["O", 0.9488, 0.821, 0.7103], ["Y", 0.5026, 0.8214, 0.9319], ["O", 0.7022, 0.7093, 0.8834], ["O", 0.6689, 0.4281, 0.6687], ["O", 0.3926, 0.5942, 0.9132], ["Y", 0.3773, 0.8781, 0.6556], ["Al", 0.0288, 0.1167, 0.8665], ["O", 0.3939, 0.3074, 0.9153], ["N", 0.7886, 0.8235, 0.7622], ["O", 0.5931, 0.0116, 0.674], ["O", 0.5486, 0.1753, 0.7144], ["O", 0.8244, 0.2472, 0.6968], ["Y", 0.9089, 0.8444, 0.8086], ["O", 0.084, 0.4903, 0.886], ["O", 0.3282, 0.1752, 0.9637], ["N", 0.9331, 0.4745, 0.9542], ["Al", 0.6598, 0.1023, 0.7079], ["O", 0.3904, 0.2602, 0.6858], ["O", 0.2218, 0.2163, 0.8675], ["O", 0.1479, 0.8057, 0.9607], ["N", 0.8175, 0.1319, 0.637], ["O", 0.0356, 0.0364, 0.6362], ["Al", 0.3518, 0.1856, 0.8855], ["O", 0.4967, 0.4846, 0.6358], ["N", 0.7554, 0.2631, 0.8901], ["Y", 0.6875, 0.6705, 0.661], ["Y", 0.0281, 0.2149, 0.6597], ["O", 0.8112, 0.5297, 0.8571], ["O", 0.6481, 0.8203, 0.6345], ["O", 0.3454, 0.7283, 0.6933], ["O", 0.9862, 0.0087, 0.8975], ["Y", 0.5877, 0.6213, 0.7811], ["O", 0.0947, 0.8928, 0.7796], ["O", 0.1966, 0.3619, 0.9604], ["Al", 0.7249, 0.1052, 0.87], ["O", 0.0537, 0.6353, 0.6851], ["O", 0.755, 0.8952, 0.6861], ["N", 0.6357, 0.3325, 0.9577], ["Y", 0.5341, 0.7603, 0.7183], ["N", 0.5076, 0.2152, 0.6277], ["Y", 0.4753, 0.0597, 0.7602], ["Y", 0.3308, 0.5322, 0.6649], ["O", 0.5106, 0.309, 0.8672], ["Y", 0.6975, 0.4088, 0.784], ["Al", 0.7884, 0.2223, 0.8112], ["Al", 0.6907, 0.372, 0.877], ["O", 0.7126, 0.491, 0.9078], ["O", 0.1238, 0.6218, 0.8137], ["Al", 0.8148, 0.6375, 0.8848], ["O", 0.1497, 0.393, 0.6935], ["O", 0.0912, 0.4132, 0.7555], ["N", 0.6344, 0.9903, 0.7382], ["Al", 0.3685, 0.1064, 0.7039], ["Y", 0.6114, 0.4289, 0.7134], ["N", 0.4921, 0.5008, 0.9597], ["Y", 0.6987, 0.9623, 0.7825], ["Y", 0.9907, 0.4461, 0.7175], ["O", 0.4154, 0.5417, 0.8526], ["O", 0.684, 0.8517, 0.9576], ["Y", 0.1323, 0.6301, 0.931], ["N", 0.3163, 0.6647, 0.9596], ["N", 0.9453, 0.2201, 0.9249], ["Y", 0.855, 0.847, 0.933], ["Al", 0.0016, 0.6295, 0.649], ["O", 0.3129, 0.8361, 0.9097], ["Y", 0.5726, 0.7766, 0.8545], ["Al", 0.9505, 0.3168, 0.8933], ["Y", 0.0574, 0.9084, 0.669], ["O", 0.3444, 0.6873, 0.6344], ["O", 0.1618, 0.8037, 0.6356], ["Al", 0.4984, 0.3389, 0.6536], ["O", 0.8183, 0.6655, 0.9599], ["N", 0.9496, 0.4547, 0.6365], ["Al", 0.0715, 0.2792, 0.7805], ["O", 0.525, 0.0098, 0.9582], ["O", 0.5595, 0.4518, 0.8103], ["Y", 0.7559, 0.2157, 0.9388], ["O", 0.3717, 0.8683, 0.7837], ["O", 0.5562, 0.4436, 0.755], ["N", 0.5225, 0.5739, 0.6955], ["O", 0.0759, 0.1072, 0.6947], ["Y", 0.8973, 0.975, 0.7255], ["O", 0.3578, 0.7727, 0.8498], ["O", 0.3312, 0.0049, 0.8616], ["O", 0.4413, 0.6651, 0.76], ["Y", 0.2365, 0.6294, 0.7733], ["Al", 0.7832, 0.5026, 0.9456], ["Y", 0.226, 0.2811, 0.7205], ["Al", 0.472, 0.3339, 0.9498], ["Y", 0.9462, 0.7167, 0.7489], ["O", 0.6524, 0.1893, 0.7856], ["Al", 0.7136, 0.969, 0.6565], ["O", 0.3217, 0.122, 0.7986], ["O", 0.6762, 0.799, 0.815], ["Y", 0.2509, 0.886, 0.8178], ["Y", 0.357, 0.3157, 0.8256], ["Y", 0.4999, 0.5052, 0.893], ["Y", 0.317, 0.9858, 0.9441], ["Al", 0.4032, 0.9025, 0.877], ["O", 0.0094, 0.9962, 0.8409], ["O", 0.9621, 0.7399, 0.9047], ["N", 0.1039, 0.1601, 0.7585], ["O", 0.0302, 0.7656, 0.8385], ["Al", 0.2042, 0.7569, 0.7043], ["O", 0.1994, 0.3575, 0.6345], ["O", 0.311, 0.1099, 0.7391], ["N", 0.8833, 0.7004, 0.6406], ["Al", 0.1992, 0.0737, 0.7699], ["O", 0.0071, 0.0025, 0.9607], ["O", 0.8933, 0.1718, 0.7919], ["Y", 0.7525, 0.2858, 0.654]]}, "definitions": "The barrier for holes is the channel's valence edge less the insulator's, and that for electrons is the insulator's conduction edge less the channel's. By our own rule, the glass's valence edge passes over one filled level for every 20 anions, which in oxides usually puts it 0.2 to 0.7 eV under the highest, and with nitrogen can put it further. Its conduction edge passes over up to as many empty levels that are spread over fewer than ten atoms.", "run_times": ["r²SCAN and HSE06 on the channel's crystal (4 atoms): 11 s on 16 vCPUs (Intel Xeon).", "melt, quench and vibrations of the glass with PET-MAD, 6 runs (111 atoms): 3,149 to 3,688 s each on 4 vCPUs (AMD EPYC).", "r²SCAN relaxation of the glass in the DFT code, 6 runs (111 atoms): 101 to 685 s each on 16 vCPUs (AMD EPYC, Intel Xeon).", "levels of the glass in the DFT code, once with HSE06 and twice with dielectric-dependent PBE0, 6 runs (111 atoms): 219 to 407 s each on 16 vCPUs (AMD EPYC, Intel Xeon).", "melt and quench of the insulator on the channel with PET-MAD, 10 runs (294 atoms): 663 to 2,223 s each on 16 vCPUs (AMD EPYC, Intel Xeon).", "r²SCAN relaxation of the stack in the DFT code, 10 runs (384 atoms): 368 to 1,001 s each on 16 vCPUs (AMD EPYC, Intel Xeon)."]}